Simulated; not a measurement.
{"formula": "CeCuGa3", "space_group": "I4mm", "property": "optical response and colour of a metal", "method": {"name": "r²SCAN", "program": "dft", "known_error": "In our tests on 21 metals, its reflectance near 633 nm missed the measured one by 4 percentage points in the median, but by 19 to 28 in copper, TiN and AuAl₂, and in an earlier test by 38 in VN."}, "notes": ["The spectrum is that of independent particles, without local fields or spin–orbit coupling. The free electrons' damping isn't calculated, but taken as 0.1 eV. The transitions between bands are smeared by 0.1 eV, and their lifetimes, which would smooth peaks and dips, are left out.", "A reflectance is a flat surface's at normal incidence, and the colour is that of its mirror reflection in daylight. They and ε are means over polarisations. The film is free-standing and has that mean ε, and the sunlight is AM1.5G. The sphere is far smaller than the wavelength, and a value for a range is a mean over photon energy.", "The lowest plasmon is taken as the first energy at which ε₁ rises through zero with an ε₂ under 2, or under 5 if that zero is sharp. The strongest peak of energy loss can lie far higher. Over 8 eV ε₁ often grazes zero, so the plasmon can be many eV wide, and another zero could have counted. Its energy hasn't been tested against measurement.", "The remaining notes are on the crystal's structure and ground state.", "r²SCAN leaves the 4f electron of trivalent Ce at the Fermi level, which can make an insulator a metal. A partly filled 4f shell has several states in r²SCAN, and a calculation can end in one that is up to 0.1 eV per atom above the lowest.", "r²SCAN can give a metal moments that are too large, or that the real one lacks, and can choose the wrong order."], "caution": "The crystal's structure or ground state is in some doubt; see the notes after the results.", "structure": {"cell": {"a": 4.245, "c": 10.329}, "sites": [["Ce", "2a", 0, 0, 0], ["Cu", "2a", 0, 0, 0.3621], ["Ga", "2a", 0, 0, 0.5922], ["Ga", "4b", 0, 0.5, 0.247]], "relaxed_in": "r²SCAN", "starting_structure": "a measured one from the Crystallography Open Database"}, "values": {"unscreened_plasma_energy_of_free_electrons_eV": 3.78, "least_unscreened_plasma_energy_over_polarisations_eV": 3.2, "polarisation_of_plasmon_and_onset": "across c", "lowest_plasmon_eV": 13.75, "interband_onset_eV": null, "reflectance_percent": {"450 nm": 55, "550 nm": 56, "633 nm": 58, "650 nm": 58}, "permittivity_at_633_nm": {"ε1": -1.8, "ε2": 24}, "interband_ε2": {"0.5 eV": 74, "0.75 eV": 52, "1 eV": 38, "1.25 eV": 27, "1.5 eV": 24, "2 eV": 23, "3 eV": 18, "5 eV": 8.1}, "plasmonic_quality_−ε1/ε2_at_633_nm": 0.07, "colour_CIELAB": {"L*": 80, "a*": 1, "b*": 1, "C*": 1}, "sunlight_absorbed_by_an_opaque_piece_percent": 40, "daylight_through_a_10_nm_film_percent": 20, "width_of_hyperbolic_range_eV": 0.0, "absorption_of_a_small_sphere_in_water_um2_per_um3": {"400 to 700 nm": 13, "700 to 1350 nm": 4.9}, "mean_interband_ε2_from_800_to_2500_nm": 40}, "ground_state": {"method": "r²SCAN", "program": "dft", "energy_above_hull_meV_per_atom": 0, "magnetic_order": "antiferromagnetic", "kind_of_order_is_decided_in_this_method": false}, "notes_on_the_results": {"notes": ["The free electrons' plasma energy is 3.78 eV (4.0 across c and 3.2 along c). The plasmon is given for light polarised across c, where the crystal conducts best. That polarisation's ε₁ first rises through zero at 1.41 eV, but with an ε₂ of 25 that is too damped to count as a plasmon. The lowest zero that is sharp, or has little loss, is the plasmon at 13.75 eV.", "For light polarised across c, the ε₂ of the transitions between bands is already over 1 at 0.3 eV, the lowest energy that is looked at, so no onset is given. A clear window, in which it stays under 1 just above the plasmon, is looked for only where the plasmon lies under 5 eV.", "At 633 nm, by axis, ε is −4.2 + 27i across c and 3.0 + 20i along c. Depending on the polarisation, the reflectance runs from 51 to 63%, a contrast of 11 points by the unrounded values.", "The absorption of a small sphere of it in water has no strong, clear peak between 0.5 and 5 eV, but rises to 64 μm² per μm³ by 5 eV. The sphere's plasmon needs ε₁ near −3.5 and a small ε₂.", "From 1.74 eV to 2.88 eV, ε₁ is negative for one polarisation and positive for another, and that is the widest of several such stretches. But to count as hyperbolic it has to be larger in size than ε₂ in both, and no such range is 0.05 eV wide. Within that stretch it comes nearest at 2.24 eV, where ε is −3.0 + 23i across c and 3.4 + 19i along c.", "r²SCAN puts the filled d bands of Cu too high, so any transitions from them begin too low, in a true metal by some tenths of an eV. These are the figures of the magnetic order that is given, and can change much with that order. The plasma energy and colour can be far off if the moments are false. Correlation, which makes the electrons of a narrow f band heavier, is left out, so the real plasma energies are probably lower. Its magnetic order, with its orbitals, has less symmetry than the structure, and so adds to any difference between polarisations. Domains, or warmth, would average that part out. r²SCAN misplaces the f levels of Ce, so the transitions from or to them are unreliable.", "The remaining notes are on the crystal's structure and ground state.", "Learned potentials relaxed some other structures of this formula and put them higher, and DFT didn't calculate them, so one may still be lower.", "The magnetic order is undecided, since the lowest states are too close to rank with confidence.", "In its magnetic order, a distortion strains the crystal by up to 0.2% and shifts atoms by up to 0.01 Å, which is averaged out in the structure that is given."]}, "run_times": {"this_property": ["r²SCAN single point with independent-particle optics, with its SCF unconverged, 2 runs (10 atoms, 576 k-points, 79 empty bands, spin-polarised): 10 to 18 min each on 16 vCPUs (AMD EPYC).", "r²SCAN single point with independent-particle optics (10 atoms, 576 k-points, 79 empty bands, spin-polarised): 97 min on 32 vCPUs (Intel Xeon).", "Together these used 59 vCPU-hours."]}}